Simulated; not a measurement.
{"formula": "NiPdSe4", "space_group": "P2/m", "property": "one free layer's structure and bands, and the energy to peel it off the crystal", "method": {"name": "r²SCAN+rVV10, with HSE06 for the gap that is marked so", "program": "dft", "known_error": "In our tests its exfoliation energies lay within the wide scatter of measurements for three crystals and 35% under the one measurement for a fourth, the gaps of 11 monolayers were on average a fifth narrower than tunnelling spectra give on a substrate (which itself narrows them), and the ionisation energies of three dichalcogenides were within 0.15 eV of the usual values on a substrate, so that with the narrow gaps their affinities came out 0.4 to 0.6 eV too large, while wide-gap BN's ionisation energy was 1.5 eV too small. Those tests were all without HSE06."}, "notes": ["Energies are for each Å² that the layer has in the crystal.", "X lies along the layer's a, and Y along its b.", "The layer's values leave out spin–orbit coupling.", "The shortest contact between the crystal's layers is Se–Se.", "The layer was relaxed with about 14 Å of vacuum between its images, keeping its symmetry, and wasn't tested for distortions or unstable vibrations. Its cell is converged to about 0.3% by its stress, with any steps made between relaxations in fixed cells.", "The space group and the ground state are the bulk crystal's, as are the sizes of the errors in the later notes, though their warnings about the method hold for the layer too."], "caution": "Some of these results are doubtful; see the notes after them.", "structure": {"free_layer": {"layer_group_in_its_standard_setting": "p2/m11", "cell": {"a": 3.567, "b": 6.226, "gamma": 90.0}, "columns": ["element", "x", "y", "height_Å"], "atoms": [["Ni", 0.0, 0.0, 0.0], ["Pd", 0.5, 0.5, 0.0], ["Se", 0.0, 0.682, -1.318], ["Se", 0.5, 0.1542, -1.264], ["Se", 0.5, 0.8458, 1.264], ["Se", 0.0, 0.318, 1.318]], "relaxed_in": "r²SCAN+rVV10"}, "bulk_crystal": {"cell": {"a": 4.921, "b": 3.64, "c": 6.351, "beta": 89.53}, "sites": [["Ni", "1a", 0, 0, 0], ["Pd", "1f", 0, 0.5, 0.5], ["Se", "2m", 0.2603, 0, 0.6799], ["Se", "2n", 0.2503, 0.5, 0.1526]], "relaxed_in": "r²SCAN+rVV10", "starting_structure": "a calculated one from the Alexandria database"}}, "values": {"exfoliation_energy_meV_per_Å2": 29.7, "exfoliation_energy_meV_per_atom": 115, "layer_band_gap_eV": 0.36, "layer_gap_is_direct": false, "layer_least_direct_gap_eV": 0.91, "layer_valence_top_at": "Γ", "layer_conduction_bottom_at": "Y", "layer_band_gap_hse06_eV": 0.67, "layer_ionisation_energy_eV": 5.41, "layer_electron_affinity_eV": 5.05, "layer_magnetic_order": "none", "layer_thickness_between_outermost_nuclei_Å": 2.64, "layer_strain_when_freed_percent": -2.0, "layer_spacing_in_the_crystal_Å": 4.92, "shortest_contact_between_layers_Å": 3.12}, "ground_state": {"method": "r²SCAN+rVV10", "program": "dft", "energy_above_hull_meV_per_atom": 12, "magnetic_order": "none"}, "notes_on_the_results": {"notes": ["Where the edges lie is less sure than the gap, since other valleys may come close.", "In HSE06, by the DFT code, at the same positions and without spin–orbit coupling, the layer's gap is 0.67 eV, indirect by 0.64 eV. The crystal's gap in HSE06 is zero."]}, "run_times": {"this_property": ["r²SCAN+rVV10 single point, 11 runs (6 atoms, 1,890 k-points): 13 to 28 s each on 16 vCPUs (AMD EPYC), summing to 3.8 min.", "r²SCAN+rVV10 single point, 2 runs (6 atoms, cell with vacuum): 9 s (45 k-points) and 21 s (135 k-points) on 4 vCPUs (AMD EPYC).", "r²SCAN+rVV10 relaxation in a fixed cell, 4 runs (6 atoms, 135 k-points, cell with vacuum): from 12 s to 15 s (both of those: 4 steps) on 16 vCPUs (AMD EPYC), summing to 54 s.", "r²SCAN+rVV10 single point with band energies (6 atoms, 45 k-points, bands at 127 k-points, cell with vacuum): 10 s on 16 vCPUs (AMD EPYC).", "r²SCAN+rVV10 single point with band energies (6 atoms, 45 k-points, bands at 47 k-points, cell with vacuum): 19 s on 4 vCPUs (AMD EPYC).", "HSE06 single point with band energies (6 atoms, 70 k-points, bands at 7 k-points): 36 s on 32 vCPUs (AMD EPYC).", "HSE06 single point with band energies (6 atoms, 144 k-points, bands at 8 k-points): 31 s on 16 vCPUs (AMD EPYC).", "HSE06 single point (6 atoms, 70 k-points): 25 s on 32 vCPUs (AMD EPYC).", "HSE06 single point (6 atoms, 144 k-points): 18 s on 16 vCPUs (AMD EPYC).", "Together these used 2.1 vCPU-hours."]}}